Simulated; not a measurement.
{"formula": "C12H21NO3S", "space_group": "P2_1", "property": "relaxed structure and formation energy", "method": {"name": "r²SCAN+rVV10", "program": "dft", "known_error": "On molecular and organic crystals with hydrogen in our tests, none with a Hubbard U, it put 14 formation energies 0.1 eV per atom below their measured enthalpies, and made volumes 5% too small, on average. Its competing phases and elements may have used any of our builds. Put on one zero, their energies agreed within 0.13 meV per atom in nine of ten, but about one magnetic run in fifty ended in another state."}, "notes": ["The hull is built from a list of measured and predicted phases of these elements, in the same method. Most of those were relaxed by a learned potential and then loosely by DFT, which in a few left the potential's cell as it was.", "The formation energy leaves out zero-point energy, which matters with so much hydrogen, and in our tests those of compounds rich in N–H bonds lay 0.06 to 0.19 eV per atom below their measured enthalpies.", "The cohesive energy is relative to free atoms, and not to free molecules.", "An organic compound can lie far above the hull and still keep, since its bonds change only over high barriers.", "The groups are judged by their atoms' distances, and leave out bonds to metals.", "A label such as C1 counts that element's sites, in the structure's order.", "The formation energy is relative to graphite, H₂ molecules, O₂ molecules, N₂ molecules and orthorhombic S₈.", "Our list of phases has no other structure of this formula, so none was compared.", "In a crystal of molecules, the gap in r²SCAN+rVV10 was typically 35 to 45% narrower than by G₀W₀ in our tests."], "values": {"formation_energy_eV_per_atom": -0.233, "energy_above_hull_meV_per_atom": 168, "cohesive_energy_eV_per_atom": 4.39, "band_gap_eV": 5.07, "gap_is_direct": true, "least_direct_gap_eV": 5.07, "density_g_per_cm3": 1.32, "volume_Å3_per_atom": 8.59, "magnetic_order": "none", "covalent_groups_of_non_metals_per_formula_unit": {"C12H21NO3S": 1}, "dimensions_of_bonding": 0, "is_polar": true, "nearest_neighbours_Å": {"H–O": 1.01, "H–N": 1.02, "C–H": 1.09, "C–O": 1.22, "C–C": 1.5, "O–S": 1.51}, "neighbours": {"C1": "1 H at 1.10 Å, 1 N at 1.45 Å and 2 C at 1.53 and 1.56 Å", "C2": "4 C (2 at 1.54, 1 at 1.55 and 1 at 1.56 Å)", "C3, C6 and C12": "3 H at 1.09 Å and 1 C at 1.52 to 1.53 Å", "C4, C5, C7 and C9": "2 H at 1.09 Å (109° apart) and 2 C at 1.53 to 1.57 Å (C–C–C 88 to 91°)", "C8": "3 C (2 at 1.52 and 1 at 1.53 Å) and 1 S at 1.85 Å", "C10": "1 H at 1.09 Å and 3 C (1 at 1.50, 1 at 1.54 and 1 at 1.57 Å)", "C11": "2 O at 1.22 and 1.33 Å (123° apart) and 1 C at 1.50 Å", "H1": "1 N at 1.02 Å, facing 1 O at 1.97 Å (N–H···O 171°)", "H2, H3, H4, H5, H6, H7, H8, H9, H10, H11, H12, H13, H14, H15, H16, H17, H18, H20 and H21": "1 C at 1.09 to 1.10 Å", "H19": "1 O at 1.01 Å, facing 1 O at 1.58 Å (O–H···O 174°)", "O1": "1 C at 1.22 Å", "O2": "1 S at 1.51 Å", "O3": "1 H at 1.01 Å and 1 C at 1.33 Å", "N": "1 H at 1.02 Å, 1 C at 1.45 Å and 1 S at 1.64 Å (C–N–S 118°)", "S": "1 O at 1.51 Å, 1 N at 1.64 Å (O–S–N 113°) and 1 C at 1.85 Å"}, "lowest_mixture_of_other_formulas": [{"formula": "CH4", "space_group": "I-43m", "share_of_atoms": 0.362, "formation_energy_eV_per_atom": -0.258, "structure_is_from": "the Materials Project"}, {"formula": "C", "share_of_atoms": 0.243}, {"formula": "H2O", "space_group": "R-3", "share_of_atoms": 0.237, "formation_energy_eV_per_atom": -1.067, "structure_is_from": "the Materials Project"}, {"formula": "(NH4)2S", "space_group": "Fm-3m", "share_of_atoms": 0.109, "formation_energy_eV_per_atom": -0.377, "structure_is_from": "OQMD"}, {"formula": "(NH4)2S5", "space_group": "P2_1/c", "share_of_atoms": 0.049, "formation_energy_eV_per_atom": -0.3, "structure_is_from": "the Materials Project"}], "energy_above_that_mixture_meV_per_atom": 168}, "structure": {"cell": {"a": 6.237, "b": 8.103, "c": 12.941, "beta": 93.44}, "sites": [["C", "2a", 0.015, -0.0032, 0.2519], ["C", "2a", 0.056, 0.9347, 0.1409], ["C", "2a", 0.0419, 0.3767, 0.4792], ["C", "2a", 0.0767, 0.0622, 0.0533], ["C", "2a", 0.1525, 0.3325, 0.8553], ["C", "2a", 0.1151, 0.5352, 0.3172], ["C", "2a", 0.2195, 0.4406, 0.7643], ["C", "2a", 0.2042, 0.4156, 0.3994], ["C", "2a", 0.2734, 0.8594, 0.1162], ["C", "2a", 0.3053, 1, 0.0352], ["C", "2a", 0.3395, 0.934, 0.9296], ["C", "2a", 0.4126, 0.4813, 0.452], ["H", "2a", -0.0318, 0.252, 0.2357], ["H", "2a", -0.044, 0.4991, 0.2856], ["H", "2a", 0.035, 0.5372, 0.0131], ["H", "2a", 0.0084, 0.4891, 0.5221], ["H", "2a", 0.0662, 0.192, 0.0745], ["H", "2a", 0.1082, 0.8302, 0.5575], ["H", "2a", 0.1061, 0.92, 0.3087], ["H", "2a", 0.1061, 0.2851, 0.5349], ["H", "2a", 0.1189, 0.2051, 0.8323], ["H", "2a", 0.1018, 0.6569, 0.3527], ["H", "2a", 0.2578, 0.3334, 0.9256], ["H", "2a", 0.2216, 0.5471, 0.2536], ["H", "2a", 0.2606, 0.7365, 0.0817], ["H", "2a", 0.2916, 0.3813, 0.6988], ["H", "2a", 0.3207, 0.5444, 0.79], ["H", "2a", 0.3948, 0.8564, 0.1804], ["H", "2a", 0.4343, 0.0849, 0.0597], ["H", "2a", 0.3769, 0.5933, 0.4946], ["H", "2a", 0.4454, 0.3688, 0.1608], ["H", "2a", 0.485, 0.3932, 0.5078], ["H", "2a", 0.47, 1.0106, 0.6046], ["O", "2a", 0.1935, 0.8846, 0.8703], ["O", "2a", 0.4451, 0.2644, 0.2643], ["O", "2a", 0.4556, 0.4268, 0.0923], ["N", "2a", 0.0466, 0.1675, 0.283], ["S", "2a", 0.2802, 0.2178, 0.3396]], "relaxed_in": "r²SCAN+rVV10", "before_relaxation": {"source": "a measured one from the Crystallography Open Database", "space_group": "P2_1", "cell": {"a": 6.482, "b": 8.318, "c": 13.048, "beta": 93.14}, "sites": [["C", "2a", 0.016, 0, 0.2498], ["C", "2a", 0.0555, 0.9324, 0.142], ["C", "2a", 0.0565, 0.3666, 0.4725], ["C", "2a", 0.0724, 0.0541, 0.0522], ["C", "2a", 0.1447, 0.3356, 0.8525], ["C", "2a", 0.1478, 0.5241, 0.3169], ["C", "2a", 0.211, 0.4492, 0.7676], ["C", "2a", 0.2188, 0.4021, 0.3961], ["C", "2a", 0.2666, 0.8607, 0.1167], ["C", "2a", 0.2922, 0.9931, 0.0338], ["C", "2a", 0.3251, 0.927, 0.9294], ["C", "2a", 0.4201, 0.4519, 0.4529], ["H", "2a", 0.003, 0.2429, 0.238], ["H", "2a", 0.0155, 0.4914, 0.2853], ["H", "2a", 0.0273, 0.5343, 0.0056], ["H", "2a", 0.0346, 0.4616, 0.5137], ["H", "2a", 0.0682, 0.1668, 0.0739], ["H", "2a", 0.0721, 0.8369, 0.5641], ["H", "2a", 0.0834, 0.9283, 0.3021], ["H", "2a", 0.1031, 0.2788, 0.5169], ["H", "2a", 0.1231, 0.2243, 0.8298], ["H", "2a", 0.1336, 0.628, 0.3496], ["H", "2a", 0.2342, 0.3403, 0.9155], ["H", "2a", 0.2485, 0.5317, 0.2648], ["H", "2a", 0.2572, 0.7516, 0.0885], ["H", "2a", 0.2668, 0.3939, 0.7089], ["H", "2a", 0.3028, 0.5361, 0.7923], ["H", "2a", 0.3708, 0.8663, 0.1739], ["H", "2a", 0.3993, 0.0728, 0.0555], ["H", "2a", 0.3997, 0.5523, 0.4888], ["H", "2a", 0.455, 0.3689, 0.154], ["H", "2a", 0.4627, 0.3692, 0.502], ["H", "2a", 0.4737, 0.9661, 0.5959], ["O", "2a", 0.1879, 0.887, 0.8682], ["O", "2a", 0.434, 0.2501, 0.2598], ["O", "2a", 0.4756, 0.4123, 0.0884], ["N", "2a", 0.0539, 0.1656, 0.2806], ["S", "2a", 0.28, 0.2094, 0.3348]]}}, "measured": ["Measured at 223 K: a = 6.482 Å, b = 8.318 Å, c = 13.048 Å and β = 93.14° (Chernykh et al., The Journal of organic chemistry, 2015; COD 4036166). The relaxed volume is 7.1% smaller. In the measured cell, the relaxed fractional coordinates put every atom but H within 0.22 Å of its measured place, and every H within 0.39 Å. A measured place of H is often rough, above all where it was found with X-rays, which hardly see H and put it too near the atom that it is bonded to. One S atom's nearest O in the measured crystal lies at 1.48 Å, and in the relaxed one those two lie 1.51 Å apart. Either the calculation or the measurement may be at fault, since published coordinates are often much less sure than the cell."], "notes_on_the_results": {"notes": ["DFT reaches this structure both by itself and after a learned potential has taken the relaxation's first steps. No distortion of lower symmetry was looked for, except any that an order of spins or orbitals brings, so the crystal may be unstable against one.", "Its volume ends 7% smaller than in the measured structure from which it began. The calculation leaves out thermal and zero-point expansion.", "The strongest bonds, judged by their lengths, form separate C₁₂H₂₁O₃NS groups, and the shortest contact between those is H–O at 1.58 Å. Between atoms other than H it is O–O at 2.59 Å.", "No moments survive from a start with parallel spins.", "The band gap is direct, at Γ."]}, "run_times": {"relaxation_and_ground_state": ["The learned potential PET-MAD, first guess at the structure, which DFT may not use (76 atoms): 34 s on 4 vCPUs (Intel Xeon).", "r²SCAN+rVV10 single point, 2 runs (76 atoms, 18 k-points, spin-polarised): 48 to 57 s each on 16 vCPUs (Intel Xeon).", "r²SCAN+rVV10 relaxation, 4 runs (76 atoms): from 32 s (12 k-points, 12 steps) to 77 s (18 k-points, 15 steps) on 16 vCPUs (Intel Xeon), summing to 3.6 min.", "r²SCAN+rVV10 single point with band energies, 2 runs (76 atoms, 18 k-points): 41 s (bands at 28 k-points) and 1.7 min (bands at 89 k-points) on 16 vCPUs (Intel Xeon).", "Together these used 2.1 vCPU-hours."]}}